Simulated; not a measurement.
{"formula": "RbK2OBr", "space_group": "P4/mmm", "property": "refractive index and optical absorption", "method": {"name": "r²SCAN+rVV10 by independent particles, moved to HSE06's gap, without excitons, local fields, phonons or spin–orbit coupling", "program": "dft", "known_error": "In our tests on 54 crystals with direct gaps over 1.2 eV, it missed the refractive index measured below the gap by 3% on average, while Abbe numbers were about a quarter too high, and absorption near the edge was often only half the measured."}, "notes": ["The onsets share the error of HSE06's gap. In our tests on 150 semiconductors to which it gave 1 to 4 eV, HSE06 missed the measured gap by 0.3 eV on average, and was up to about 1 eV too narrow in ionic ones."], "caution": "The crystal's structure or ground state is in some doubt; see the notes after the results.", "values": {"refractive_index_at_long_wavelengths": 1.65, "electronic_permittivity": 2.73, "refractive_index_at_589_nm": 1.76, "refractive_index_at_589_nm_by_polarisation": {"across c": 1.77, "along c": 1.74}, "birefringence_at_long_wavelengths": 0.022, "birefringence_at_589_nm": 0.024, "abbe_number": null, "onset_of_direct_absorption_at_1_per_μm_eV": 2.04, "onset_above_band_gap_eV": 0.16, "onset_of_direct_absorption_at_10_per_μm_eV": 5.26, "direct_absorption_at_589_nm_per_μm": 1.7, "efficiency_of_an_ideal_solar_cell_0.5_μm_thick_by_direct_absorption_percent": 20.2}, "structure": {"cell": {"a": 5.155, "c": 5.444}, "sites": [["Rb", "1a", 0, 0, 0], ["K", "2e", 0, 0.5, 0.5], ["O", "1b", 0, 0, 0.5], ["Br", "1c", 0.5, 0.5, 0]], "relaxed_in": "r²SCAN+rVV10", "starting_structure": "a calculated one from the Alexandria database"}, "ground_state": {"method": "r²SCAN+rVV10", "program": "dft", "energy_above_hull_meV_per_atom": 31, "magnetic_order": "none"}, "notes_on_the_results": {"notes": ["Every transition is moved up by 0.87 eV, which makes the least direct gap 1.88 eV, as in HSE06. That is also its band gap.", "The transition across r²SCAN+rVV10's least direct gap, at Γ, is weak: its Kane energy 2|p|²/m is 0.22 eV, as a mean over polarisations (0.00 across c and 0.66 along c). No transition at that point up to 3.0 eV higher has a mean Kane energy of 1 eV.", "Some polarisation reaches 1 per μm at 1.91 eV, and at 2.08 eV all of them do, a spread of 0.17 eV. By axis, it is first reached at 2.08 eV across c and 1.91 eV along c.", "Up to 9 eV, the mean ε₂, smoothed by 0.1 eV, has a peak of 0.36 at 2.4 eV.", "Light of 589 nm lies above the direct gap, so the index there is the real part of a complex one, which we haven't tested and which can change fast with the wavelength. The mean index doesn't rise from 656 nm to 486, where it is 1.75 and 1.69, so it has no Abbe number.", "Sunlight (AM1.5G) offers 17.4 mA/cm² above the band gap of 1.88 eV, of which a film 500 nm thick on a mirror, with no reflection at its front, absorbs 13.9. With only the radiative loss of a perfect absorber with that gap, a film's efficiency would be 20.2%.", "The remaining notes are on the crystal's structure and ground state.", "At its size, the gap in r²SCAN+rVV10 is typically 20 to 40% too narrow, by our tests, and can be under half the real one."]}, "run_times": {"this_property": ["HSE06 single point with band energies (5 atoms, 108 k-points, bands at 2 k-points): 10 s on 16 vCPUs (Intel Xeon).", "r²SCAN+rVV10 single point with independent-particle optics (5 atoms, 108 k-points, 47 bands, k·p interpolation between the k-points): 26 s on 4 vCPUs (Intel Xeon).", "r²SCAN+rVV10 single point with independent-particle optics (5 atoms, 108 k-points, 1 k-point for the optics, 9 empty bands): 11 s on 4 vCPUs (Intel Xeon).", "Together these used 5.1 vCPU-minutes."]}}